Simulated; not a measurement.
{"case": "F as an interstitial at the interface of Al₀.₂₅Ga₀.₇₅As on GaAs(001)", "method": "The results below are calculated by density functional theory, and not measured. Each follows the name of its functional. The learned potential PET-MAD relaxed 129 starting structures. From its lowest, the roomiest holes, forms found in other regions and displacements of the best, r²SCAN in our DFT code (PAW, 500 eV, Gaussian smearing of 0.1 eV) relaxed 35 to 0.02 eV/Å on a shifted 3×3 k-mesh, and gave the listed sites' values on 7×7. The cell keeps the clean superlattice's size. HSE06, also in our DFT code, ran on the whole cell at r²SCAN's structures. Its value is its difference from r²SCAN on 2×2, added to r²SCAN's. Taking that on 2×2 with another shift instead moves the energies and shifts that are given by up to 0.01 eV. For 1 of HSE06's sites our DFT code warned that a state with a gap or unpaired electrons might lie lower, which wasn't pursued. Band edges are the bulk crystal's in the same functional, placed in the cell by the potential at its atoms. For the lower density, only each region's lowest site, and any undistorted rival of a distorted one, were relaxed again by r²SCAN in a wider cell, with spin where they had it and values on 4×4. The meshes leave a change of under about 0.03 eV between the densities unresolved. A site has spin only where a moment is given. Nothing has spin–orbit coupling.", "check_against_measurements": "Eight partition energies, of B, P and As between Si or Ge and SiGe and of Be and Zn at junctions on GaAs and InP, were compared with values worked out from measured concentrations, after scaling to the measured alloy where that differed. r²SCAN had the preferred side right in all eight and missed them by 0.05 eV (root mean square), and HSE06 by 0.07 eV, against 0.12 eV for guessing no preference. Arsenic was tested only against Ge, and the values on Si are means over two ordered alloys, of which that with 25% Ge gave P no preference. No measurement tested the segregation energies to the interface itself, the shifts, the offsets, any interstitial, any other dopant or host, or any other sort of junction.", "numerical_checks": "In 13 cases at such junctions, r²SCAN single points in VASP came within 0.02 eV of our DFT code's for one segregation energy each and any shift, and a finer k-mesh moved those by up to 0.02 eV. A longer search found no lower site for that energy. In eight more, with Li, Na, Cu, Br, Tl, Pb, Sc and Cd, r²SCAN in VASP came within 0.03 eV.", "limits": "This is one ordered interface at 0 K, with one dopant atom in each cell. It has no steps, dislocations, vacancies, clusters or second phases, which can dominate a real sample, and nothing tests whether so much of the dopant would dissolve.", "interface": "Calculated figures here are r²SCAN's, unless another method is named. The cell is a coherent (001) superlattice of 28 Å of GaAs and 28 Å of Al₀.₂₅Ga₀.₇₅As, in the zinc-blende structure, at r²SCAN's lattice constant of GaAs (a = 5.667 Å). The Al₀.₂₅Ga₀.₇₅As has under 0.1% of strain. The Al₀.₂₅Ga₀.₇₅As is an ordered stand-in for the random alloy, in which every As has one Al and three Ga neighbours. Its cation planes are alternately half Al and pure Ga, and the boundary is taken at the plane of Ga before the first with Al. The atoms and the period were relaxed in r²SCAN from the ideal lattice's sites. No intermixed or stepped interface was tried, and there are no dislocations.", "definitions": "The segregation energy is that of the cell with F on the lowest site found at the interface, less that with it on the lowest found in one side's interior, both as an interstitial. It is negative where the dopant prefers the interface, which reaches from about 3.5 Å under the boundary to 3.5 Å over it. The boundary is the height at which GaAs, below, meets Al₀.₂₅Ga₀.₇₅As. The energies in sites count from that lowest site at the interface. Every cell is neutral and has one dopant, so in an interior too the dopants form a sheet. Its carriers can pass to the other side, 1 to 2 nm away, so that reference isn't a bulk crystal's at a set Fermi level. The shift is the rise that the dopant gives to the bands of Al₀.₂₅Ga₀.₇₅As against those of GaAs, from the electrostatic potential at each side's deep atoms, followed along its slope to the boundary. Only one of the cell's two interfaces is doped. An offset is the edge of Al₀.₂₅Ga₀.₇₅As less that of GaAs. It wasn't tried in place of As, Ga or Al, where it may lie lower.", "dopant_density_in_1e14_per_cm2": 1.56, "segregation_energy_eV": {"from the interior of GaAs": {"r2SCAN": -0.61, "HSE06": -0.62}, "from the interior of Al₀.₂₅Ga₀.₇₅As": {"r2SCAN": -0.03, "HSE06": -0.03}}, "band_offset_shift_eV": {"r2SCAN": null, "HSE06": null}, "lowest_site_at_the_interface": {"relaxed_in": "r2SCAN", "place": "the interface", "sort": "as an interstitial", "height_over_the_boundary_A": 1.6, "neighbours": "1 Al at 1.78 Å"}, "partition_energy_eV": {"inside Al₀.₂₅Ga₀.₇₅As less inside GaAs": {"r2SCAN": -0.57, "HSE06": -0.59}}, "band_offsets_eV": {"r2SCAN": {"clean": {"valence": -0.13, "conduction": 0.21}}, "HSE06": {"clean": {"valence": -0.13, "conduction": 0.19}}}, "at_a_lower_density_in_r2SCAN": {"dopant_density_in_1e14_per_cm2": 0.78, "segregation_energy_eV": {"from the interior of GaAs": -0.57, "from the interior of Al₀.₂₅Ga₀.₇₅As": -0.04}, "band_offset_shift_eV": null, "neighbours_at_the_interface": "1 Al at 1.79 Å"}, "sites": [{"relaxed_in": "r2SCAN", "place": "the interior of GaAs", "sort": "as an interstitial", "height_over_the_boundary_A": -15.6, "neighbours": "4 Ga at 2.18 to 2.46 Å", "counts_as_the_interface": false, "energy_eV": {"r2SCAN": 0.61, "HSE06": 0.62}}, {"relaxed_in": "r2SCAN", "place": "the interface", "sort": "as an interstitial", "height_over_the_boundary_A": -1.4, "neighbours": "4 Ga at 2.14 to 2.48 Å", "counts_as_the_interface": true, "energy_eV": {"r2SCAN": 0.64}, "band_offset_shift_eV": {"r2SCAN": null}}, {"relaxed_in": "r2SCAN", "place": "the interface", "sort": "as an interstitial", "height_over_the_boundary_A": 1.6, "neighbours": "1 Al at 1.78 Å", "counts_as_the_interface": true, "energy_eV": {"r2SCAN": 0.0, "HSE06": 0.0}, "band_offset_shift_eV": {"r2SCAN": null, "HSE06": null}}, {"relaxed_in": "r2SCAN", "place": "the interface", "sort": "as an interstitial", "height_over_the_boundary_A": 2.8, "neighbours": "1 Al at 1.75 Å", "counts_as_the_interface": true, "energy_eV": {"r2SCAN": 0.8}, "band_offset_shift_eV": {"r2SCAN": null}}, {"relaxed_in": "r2SCAN", "place": "the interface", "sort": "as an interstitial", "height_over_the_boundary_A": 4.1, "neighbours": "1 Al at 1.77 Å", "counts_as_the_interface": true, "energy_eV": {"r2SCAN": 0.01, "HSE06": 0.01}, "band_offset_shift_eV": {"r2SCAN": null, "HSE06": null}}, {"relaxed_in": "r2SCAN", "place": "the interior of Al₀.₂₅Ga₀.₇₅As", "sort": "as an interstitial", "height_over_the_boundary_A": 12.9, "neighbours": "1 Al at 1.77 Å", "counts_as_the_interface": false, "energy_eV": {"r2SCAN": 0.03, "HSE06": 0.03}}], "change_in_an_electrons_potential_energy": {"about": "In r²SCAN, with the dopant on that lowest site: the median over the other atoms in slices of 4 Å, against the deep atoms of GaAs.", "height_over_the_boundary_A": [-26, -22, -18, -14, -10, -6, -1, 2, 6, 10, 14, 18, 22, 26, 28], "eV": [-0.01, -0.02, -0.02, -0.01, 0.02, 0.11, 0.27, 0.43, 0.32, 0.16, 0.1, 0.06, 0.03, 0.01, 0.0]}, "why_null": ["For r²SCAN's shift, HSE06's shift, the lower density's shift and a shift in sites: the doped cell has a partly filled band or bent bands, so that the shift depends on where it's read."], "structures": {"about": "Cartesian positions in Å, both relaxed in r²SCAN. The doped one has the lowest site at the interface, and began from PET-MAD's relaxed structure. Atoms count from 1.", "cell": [[8.0147, 0.0, 0.0], [0.0, 8.0147, 0.0], [0.0, 0.0, 56.6979]], "boundary_z": 27.62, "clean": ["As 4.007 2.005 0.701", "As -0.001 6.013 0.701", "As 4.007 6.010 0.701", "As -0.001 2.002 0.701", "Ga -0.001 0.000 2.118", "Ga 4.007 4.007 2.118", "Ga 4.007 0.000 2.116", "Ga 0.000 4.007 2.116", "As 2.004 0.000 3.534", "As 6.011 4.007 3.534", "As 6.010 0.000 3.534", "As 2.003 4.007 3.534", "Ga 2.004 2.003 4.951", "Ga 6.011 6.011 4.951", "Ga 2.004 6.011 4.951", "Ga 6.011 2.004 4.951", "As 4.008 2.003 6.367", "As 0.000 6.011 6.368", "As 4.007 6.010 6.368", "As 0.000 2.003 6.367", "Ga 0.000 0.000 7.784", "Ga 4.007 4.007 7.784", "Ga 4.007 0.000 7.784", "Ga 0.000 4.007 7.784", "As 2.004 0.000 9.201", "As 6.011 4.007 9.201", "As 6.011 0.000 9.201", "As 2.004 4.007 9.201", "Ga 2.004 2.003 10.618", "Ga 6.011 6.011 10.618", "Ga 2.003 6.011 10.618", "Ga 6.011 2.004 10.618", "As 4.007 2.004 12.035", "As 0.000 6.011 12.035", "As 4.007 6.011 12.035", "As 0.000 2.004 12.034", "Ga -0.001 0.000 13.451", "Ga 4.007 4.008 13.451", "Ga 4.007 0.000 13.452", "Ga -0.001 4.007 13.451", "As 2.003 0.001 14.868", "As 6.010 4.008 14.868", "As 6.010 0.001 14.868", "As 2.003 4.008 14.868", "Ga 2.003 2.004 16.284", "Ga 6.010 6.012 16.285", "Ga 2.003 6.012 16.285", "Ga 6.010 2.005 16.284", "As 4.006 2.004 17.701", "As -0.001 6.012 17.701", "As 4.006 6.012 17.701", "As -0.001 2.005 17.701", "Ga -0.001 0.001 19.118", "Ga 4.006 4.008 19.118", "Ga 4.006 0.001 19.119", "Ga -0.001 4.008 19.118", "As 2.002 0.001 20.535", "As 6.009 4.008 20.535", "As 6.009 0.001 20.535", "As 2.002 4.008 20.535", "Ga 2.002 2.004 21.952", "Ga 6.009 6.011 21.952", "Ga 2.002 6.012 21.952", "Ga 6.010 2.004 21.952", "As 4.006 2.004 23.368", "As -0.002 6.011 23.368", "As 4.005 6.012 23.368", "As -0.002 2.005 23.368", "Ga -0.001 0.001 24.784", "Ga 4.006 4.008 24.784", "Ga 4.006 0.000 24.786", "Ga -0.001 4.008 24.786", "As 2.001 0.000 26.201", "As 6.008 4.007 26.201", "As 6.011 0.000 26.201", "As 2.004 4.007 26.201", "Ga 2.003 2.003 27.618", "Ga 6.010 6.011 27.618", "Ga 2.003 6.011 27.618", "Ga 6.010 2.003 27.618", "As 4.007 2.003 29.037", "As 0.000 6.011 29.037", "As 4.007 6.011 29.037", "As -0.001 2.003 29.037", "Al 0.000 0.000 30.454", "Al 4.008 4.007 30.453", "Ga 4.007 0.000 30.456", "Ga -0.001 4.007 30.456", "As 2.001 -0.001 31.872", "As 6.009 4.006 31.872", "As 6.013 -0.001 31.872", "As 2.006 4.006 31.872", "Ga 2.004 2.003 33.291", "Ga 6.011 6.010 33.291", "Ga 2.004 6.010 33.291", "Ga 6.011 2.003 33.291", "As 4.008 2.004 34.710", "As 0.000 6.012 34.710", "As 4.008 6.009 34.710", "As 0.000 2.002 34.710", "Al 0.000 0.000 36.127", "Al 4.007 4.007 36.127", "Ga 4.007 0.000 36.127", "Ga 0.000 4.007 36.127", "As 2.003 0.000 37.544", "As 6.010 4.007 37.545", "As 6.013 0.000 37.544", "As 2.006 4.007 37.544", "Ga 2.004 2.004 38.964", "Ga 6.011 6.011 38.964", "Ga 2.004 6.011 38.964", "Ga 6.011 2.003 38.964", "As 4.008 2.005 40.383", "As 0.000 6.013 40.383", "As 4.008 6.010 40.383", "As 0.000 2.002 40.383", "Al 0.000 0.000 41.800", "Al 4.007 4.008 41.800", "Ga 4.007 0.000 41.800", "Ga -0.001 4.007 41.800", "As 2.002 0.001 43.217", "As 6.009 4.008 43.217", "As 6.012 0.001 43.217", "As 2.005 4.008 43.217", "Ga 2.003 2.004 44.636", "Ga 6.010 6.011 44.637", "Ga 2.003 6.012 44.636", "Ga 6.010 2.004 44.636", "As 4.006 2.006 46.056", "As -0.001 6.013 46.056", "As 4.006 6.010 46.055", "As -0.001 2.003 46.055", "Al -0.001 0.000 47.473", "Al 4.006 4.008 47.473", "Ga 4.006 0.001 47.472", "Ga -0.001 4.008 47.472", "As 2.001 0.001 48.890", "As 6.008 4.008 48.890", "As 6.011 0.001 48.890", "As 2.003 4.008 48.890", "Ga 2.002 2.005 50.309", "Ga 6.010 6.012 50.309", "Ga 2.002 6.012 50.309", "Ga 6.010 2.004 50.309", "As 4.006 2.007 51.728", "As -0.001 6.014 51.728", "As 4.006 6.010 51.728", "As -0.001 2.002 51.728", "Al -0.001 0.001 53.147", "Al 4.006 4.008 53.147", "Ga 4.006 0.001 53.144", "Ga -0.001 4.008 53.144", "As 2.003 0.000 54.563", "As 6.010 4.008 54.563", "As 6.010 0.001 54.563", "As 2.003 4.007 54.563", "Ga 2.003 2.004 55.982", "Ga 6.010 6.011 55.982", "Ga 2.003 6.011 55.982", "Ga 6.011 2.004 55.982"], "doped": ["As 4.015 2.005 0.700", "As 0.008 6.013 0.700", "As 4.015 6.009 0.700", "As 0.008 2.002 0.700", "Ga 0.013 0.000 2.116", "Ga 4.020 4.007 2.116", "Ga 4.020 0.000 2.114", "Ga 0.013 4.007 2.114", "As 2.018 0.000 3.532", "As 6.026 4.007 3.532", "As 6.025 0.000 3.532", "As 2.017 4.007 3.532", "Ga 2.023 2.004 4.947", "Ga 6.030 6.011 4.947", "Ga 2.023 6.011 4.947", "Ga 6.030 2.004 4.947", "As 4.028 2.004 6.364", "As 0.020 6.011 6.364", "As 4.028 6.011 6.364", "As 0.020 2.004 6.364", "Ga 0.025 0.000 7.779", "Ga 4.033 4.007 7.780", "Ga 4.033 0.000 7.779", "Ga 0.025 4.007 7.779", "As 2.030 0.000 9.196", "As 6.038 4.007 9.196", "As 6.038 0.000 9.196", "As 2.030 4.007 9.196", "Ga 2.035 2.004 10.612", "Ga 6.043 6.011 10.612", "Ga 2.035 6.011 10.612", "Ga 6.043 2.004 10.612", "As 4.040 2.003 12.028", "As 0.033 6.011 12.028", "As 4.040 6.011 12.028", "As 0.033 2.003 12.028", "Ga 0.038 0.000 13.445", "Ga 4.045 4.007 13.444", "Ga 4.045 0.000 13.445", "Ga 0.038 4.007 13.445", "As 2.043 0.000 14.861", "As 6.050 4.007 14.860", "As 6.050 0.000 14.860", "As 2.044 4.007 14.859", "Ga 2.049 2.005 16.278", "Ga 6.055 6.011 16.278", "Ga 2.049 6.010 16.278", "Ga 6.055 2.004 16.278", "As 4.053 2.004 17.693", "As 0.046 6.010 17.691", "As 4.053 6.010 17.693", "As 0.046 2.005 17.691", "Ga 0.051 0.000 19.107", "Ga 4.059 4.007 19.114", "Ga 4.057 0.000 19.112", "Ga 0.049 4.007 19.112", "As 2.053 0.000 20.523", "As 6.064 4.007 20.529", "As 6.066 0.000 20.519", "As 2.055 4.007 20.524", "Ga 2.057 2.004 21.944", "Ga 6.070 6.017 21.946", "Ga 2.056 6.011 21.944", "Ga 6.070 1.998 21.946", "As 4.064 1.995 23.347", "As 0.059 6.012 23.359", "As 4.064 6.020 23.347", "As 0.059 2.003 23.359", "Ga 0.057 0.000 24.787", "Ga 4.085 4.008 24.752", "Ga 4.068 0.000 24.788", "Ga 0.035 4.008 24.786", "As 2.065 0.000 26.208", "As 6.052 4.008 26.191", "As 6.073 0.000 26.186", "As 2.080 4.007 26.139", "Ga 2.097 2.043 27.603", "Ga 6.090 6.015 27.650", "Ga 2.097 5.972 27.603", "Ga 6.090 2.000 27.650", "As 4.053 2.013 29.047", "As 0.128 5.925 29.007", "As 4.053 6.001 29.047", "As 0.128 2.089 29.007", "Al -0.342 0.000 30.223", "Al 4.015 4.007 30.457", "Ga 3.958 0.000 30.504", "Ga 0.067 4.007 30.477", "As 1.820 0.000 31.760", "As 6.033 4.007 31.877", "As 5.942 0.000 32.002", "As 2.037 4.007 31.917", "Ga 1.961 1.944 33.249", "Ga 5.975 5.994 33.337", "Ga 1.961 6.070 33.249", "Ga 5.975 2.020 33.337", "As 3.949 2.007 34.719", "As -0.014 6.007 34.725", "As 3.949 6.007 34.719", "As -0.014 2.007 34.725", "Al -0.029 0.000 36.129", "Al 3.943 4.007 36.131", "Ga 3.979 0.000 36.124", "Ga -0.022 4.007 36.135", "As 1.975 0.000 37.553", "As 5.969 4.007 37.536", "As 5.983 0.000 37.549", "As 1.967 4.007 37.575", "Ga 1.973 1.997 38.974", "Ga 5.979 6.007 38.959", "Ga 1.973 6.017 38.974", "Ga 5.979 2.007 38.959", "As 3.981 2.004 40.390", "As -0.034 6.013 40.388", "As 3.981 6.010 40.390", "As -0.034 2.001 40.388", "Al -0.029 0.000 41.804", "Al 3.984 4.007 41.803", "Ga 3.985 0.000 41.804", "Ga -0.026 4.007 41.802", "As 1.978 0.000 43.219", "As 5.987 4.007 43.223", "As 5.989 0.000 43.226", "As 1.982 4.007 43.220", "Ga 1.984 2.003 44.638", "Ga 5.992 6.010 44.641", "Ga 1.984 6.011 44.638", "Ga 5.992 2.004 44.641", "As 3.989 2.005 46.059", "As -0.017 6.012 46.060", "As 3.989 6.009 46.059", "As -0.017 2.002 46.060", "Al -0.012 0.000 47.475", "Al 3.994 4.007 47.475", "Ga 3.994 0.000 47.474", "Ga -0.012 4.007 47.475", "As 1.991 0.000 48.893", "As 5.998 4.007 48.892", "As 6.001 0.000 48.892", "As 1.994 4.007 48.893", "Ga 1.997 2.003 50.311", "Ga 6.004 6.011 50.310", "Ga 1.997 6.011 50.311", "Ga 6.004 2.003 50.310", "As 4.002 2.006 51.730", "As -0.005 6.013 51.730", "As 4.002 6.009 51.730", "As -0.005 2.001 51.730", "Al 0.000 0.000 53.147", "Al 4.007 4.007 53.147", "Ga 4.007 0.000 53.144", "Ga 0.000 4.007 53.144", "As 2.005 0.000 54.563", "As 6.012 4.007 54.563", "As 6.012 0.000 54.563", "As 2.005 4.007 54.563", "Ga 2.010 2.004 55.981", "Ga 6.017 6.011 55.981", "Ga 2.010 6.011 55.981", "Ga 6.017 2.004 55.981", "F -1.785 0.000 29.188"]}, "run_times": ["r²SCAN relaxation in our DFT code, 30 runs (160 to 161 atoms): 256 to 1,187 s each on 16 vCPUs (AMD EPYC).", "search of the dopant's sites with the learned potential PET-MAD (160 atoms): 194 s on 16 vCPUs (Intel Xeon).", "r²SCAN relaxation in our DFT code, 10 runs (161 to 321 atoms): 217 to 763 s each on 32 vCPUs (AMD EPYC).", "r²SCAN single point in our DFT code, 12 runs (160 to 161 atoms): 203 to 435 s each on 32 vCPUs (AMD EPYC).", "HSE06 single point in our DFT code, 10 runs (160 to 161 atoms): 171 to 239 s each on 32 vCPUs (AMD EPYC).", "r²SCAN single point in our DFT code, 10 runs (160 to 161 atoms): 90 to 122 s each on 16 vCPUs (AMD EPYC).", "r²SCAN single point in our DFT code, 4 runs (320 to 321 atoms): 337 to 1,234 s each on 60 vCPUs (AMD EPYC, Intel Xeon).", "r²SCAN band edges of a bulk crystal in our DFT code, 4 runs (2 to 8 atoms): 2 to 15 s each on 16 vCPUs (AMD EPYC).", "HSE06 band edges of a bulk crystal in our DFT code, 2 runs (2 to 8 atoms): 8 to 34 s each on 16 vCPUs (AMD EPYC)."]}